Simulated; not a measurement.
{"formula": "Na3Ca3InP4", "space_group": "P6_3mc", "property": "electric field gradients and quadrupole couplings", "method": {"name": "r²SCAN", "program": "dft", "known_error": "In our tests on 74 crystals, 83 quadrupole couplings of various elements lay typically 10% from the measured ones, and within 25% four times in five, though small ones can be far off."}, "notes": ["The gradients are for atoms at rest. Vzz is the tensor's principal value of largest size. A coupling is the size of eQVzz/h, for the isotope's tabulated quadrupole moment Q (Stone, IAEA, INDC(NDS)-0833, 2021). A site's number counts its element's sites in the structure's order.", "Spin–orbit coupling is left out, which can move the gradients at and beside In. In our tests it moved some heavy elements' by next to nothing, and Bi's in Bi₂Se₃ by over half.", "The remaining notes are on the crystal's structure and ground state.", "The gap in r²SCAN is typically 20 to 30% too narrow, by our tests."], "caution": "Some of these results are doubtful; see the notes after them.", "structure": {"cell": {"a": 9.354, "c": 7.103}, "sites": [["Na", "6c", 0.1364, 0.8636, 0], ["Ca", "6c", 0.472, 0.528, 0.3372], ["In", "2b", "1/3", "2/3", 0.7171], ["P", "2b", "1/3", "2/3", 0.0799], ["P", "6c", 0.1862, 0.8138, 0.5988]], "relaxed_in": "r²SCAN", "starting_structure": "a measured one from the Crystallography Open Database"}, "values": {"sites": {"Na": {"Vzz_1e21_V_per_m2": 1.31, "asymmetry": 0.93, "isotope": "23Na", "quadrupole_coupling_size_MHz": 3.28, "highest_NQR_line_MHz": 1.86}, "Ca": {"Vzz_1e21_V_per_m2": 0.76, "asymmetry": 0.6, "isotope": "43Ca", "quadrupole_coupling_size_MHz": 0.753, "highest_NQR_line_MHz": 0.155}, "In": {"Vzz_1e21_V_per_m2": 3.84, "asymmetry": 0.0, "Vzz_axis": "along c (towards a neighbouring P)", "isotope": "115In", "quadrupole_coupling_size_MHz": 71.7, "highest_NQR_line_MHz": 11.9}, "P1": {"Vzz_1e21_V_per_m2": 3.01, "asymmetry": 0.0}, "P2": {"Vzz_1e21_V_per_m2": 4.69, "asymmetry": 0.34}}}, "ground_state": {"method": "r²SCAN", "program": "dft", "energy_above_hull_meV_per_atom": 5, "magnetic_order": "none"}, "notes_on_the_results": {"notes": ["By Löwdin's projections, In's p orbital along the axis of Vzz holds 0.67 electrons, and the two across it 0.69 each on average. These counts move charge from anions to cations, so they compare only between sites with like neighbours, and to about 0.03 electron. In our tests an imbalance of under 0.2 electron followed the gradient poorly.", "Where the asymmetry is near 1, Vzz's sign and axis say little."]}, "run_times": {"this_property": ["r²SCAN single point with electric field gradients (22 atoms, 96 k-points): 25 s on 4 vCPUs (AMD EPYC).", "r²SCAN single point (22 atoms, 96 k-points): 38 s on 4 vCPUs (AMD EPYC).", "Together these used 4.2 vCPU-minutes."]}}